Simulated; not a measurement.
{"formula": "LiZn2GaSe4", "space_group": "I-42m", "property": "refractive index and optical absorption", "method": {"name": "r²SCAN by independent particles, moved to HSE06's gap, without excitons, local fields, phonons or spin–orbit coupling", "program": "dft", "known_error": "In our tests on 54 crystals with direct gaps over 1.2 eV, it missed the refractive index measured below the gap by 3% on average, while Abbe numbers were about a quarter too high, and absorption near the edge was often only half the measured."}, "notes": ["The onsets share the error of HSE06's gap. In our tests on 150 semiconductors to which it gave 1 to 4 eV, HSE06 missed the measured gap by 0.3 eV on average, and was up to about 1 eV too narrow in ionic ones.", "The remaining notes are on the crystal's structure and ground state.", "The gap in r²SCAN is typically 20 to 30% too narrow, by our tests."], "caution": "Some of these results are doubtful; see the notes after them.", "values": {"refractive_index_at_long_wavelengths": 2.4, "electronic_permittivity": 5.76, "refractive_index_at_589_nm": 2.55, "refractive_index_at_589_nm_by_polarisation": {"across c": 2.54, "along c": 2.56}, "birefringence_at_long_wavelengths": 0.01, "birefringence_at_589_nm": 0.018, "abbe_number": null, "onset_of_direct_absorption_at_1_per_μm_eV": 2.82, "onset_above_band_gap_eV": 0.07, "onset_of_direct_absorption_at_10_per_μm_eV": 3.71, "direct_absorption_at_589_nm_per_μm": 0, "efficiency_of_an_ideal_solar_cell_0.5_μm_thick_by_direct_absorption_percent": 6.8}, "structure": {"cell": {"a": 5.735, "c": 11.144}, "sites": [["Li", "2a", 0, 0, 0], ["Zn", "4d", 0, 0.5, 0.25], ["Ga", "2b", 0, 0, 0.5], ["Se", "8i", 0.243, 0.243, 0.3749]], "relaxed_in": "r²SCAN", "starting_structure": "a calculated one, made by putting other elements into a structure from the Materials Project or the Crystallography Open Database and relaxing it with the learned potential PET-OMat"}, "ground_state": {"method": "r²SCAN", "program": "dft", "energy_above_hull_meV_per_atom": 2, "magnetic_order": "none"}, "notes_on_the_results": {"notes": ["Every transition is moved up by 0.51 eV, which makes the least direct gap 2.75 eV, as in HSE06. That is also its band gap.", "The transition across r²SCAN's least direct gap, at Γ, is allowed: its Kane energy 2|p|²/m is 3.82 eV, as a mean over polarisations (0.00 across c and 11 along c). Another strong transition lies only 0.08 eV higher, and isn't counted.", "The polarisations' onsets lie close together: their spread, from where one reaches 1 per μm to where all do, is 0.07 eV.", "Up to 10 eV, the mean ε₂, smoothed by 0.1 eV, has a peak of 12 at 6.4 eV.", "The mean index rises by 0.1391 from 656 to 486 nm, for an Abbe number of 11.1, which doesn't count, since the crystal absorbs at or near those wavelengths.", "Sunlight (AM1.5G) offers 3.6 mA/cm² above the band gap of 2.75 eV, of which a film 500 nm thick on a mirror, with no reflection at its front, absorbs 3.0. With only the radiative loss of a perfect absorber with that gap, a film's efficiency would be 6.8%.", "Spin–orbit coupling, which is left out, narrows the least direct gap by 0.13 eV, and may move the onsets by as much."]}, "run_times": {"this_property": ["HSE06 single point with band energies (8 atoms, 75 k-points, bands at 1 k-point): 10 s on 16 vCPUs (AMD EPYC).", "r²SCAN single point with independent-particle optics (8 atoms, 5×5×5 k-mesh, 87 bands, k·p interpolation between the k-points): 38 s on 4 vCPUs (Intel Xeon).", "r²SCAN single point with independent-particle optics (8 atoms, 5×5×5 k-mesh, 1 k-point for the optics, 15 empty bands): 20 s on 4 vCPUs (Intel Xeon).", "Together these used 6.5 vCPU-minutes."]}}